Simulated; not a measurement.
{"formula": "TmNiBi", "space_group": "F-43m", "property": "surface energy and band edges", "of": {"face": "(1 1 1)", "terminations": ["Bi, with Ni at 0.92 Å beneath it as cut", "Tm, with Ni at 0.92 Å beneath it as cut"]}, "method": {"name": "r²SCAN on a slab, with HSE06 for the band edges that are marked so", "program": "our DFT code", "known_error": "In our tests on ten faces, ionisation energies were on average 0.4 eV off in HSE06 and 0.8 in r²SCAN, and up to 1.1 and 1.7 too low (MgO), and seven faces' affinities 0.3 and 0.4 eV off on average, and up to 0.9 and 1.2; the surface energy is untested."}, "notes": ["The slab has no spin, so any moment that Ni would take up at the face is left out.", "The band edges given are the crystal's own.", "The surface stress is rough: in our test on one face of a metal, it went from 0.8 to 1.9 N/m with the mesh and the thickness.", "The cut breaks 17.1 Tm–Bi (3.19 Å), 5.7 Ni–Bi (2.76 Å) and 5.7 Tm–Ni (2.76 Å) bonds per nm², for the two new faces together.", "The slab's two sides differ, so its energy and stress are their means, and any pair of numbers is in the order of the terminations.", "The band edges leave out the 4f levels of Tm, which may really lie in the gap and set the ionisation energy or the affinity.", "The slab is bare and stoichiometric. A learned potential (PET-OMat) chose its cut and starting positions, from which r²SCAN relaxed it, with its middle held. A reconstruction may have been missed.", "The remaining notes are on the crystal's structure and ground state.", "Tm is calculated as trivalent, with its 4f electrons held in the core, so their moment and levels are left out. Its PAW file is pslibrary's, regenerated with an added f projector that was set by agreement with VASP.", "Tm's empty 4f level may really lie below the conduction band, and narrow the gap.", "Without spin–orbit coupling, the gap in r²SCAN of a compound of Pb, Bi or Po can be far wider than the real one, as it is in PbTe and Bi₂Te₃.", "The ground state's values with spin–orbit coupling are our DFT code's without it, plus the changes that VASP finds in r²SCAN, since our DFT code can't add it with our PAW files that hold 4f electrons in the core."], "caution": "Some of these results are doubtful; see the notes after them.", "values": {"mean_surface_energy_J_per_m2": 1.51, "ionisation_energy_eV": [4.66, 3.16], "electron_affinity_eV": [4.4, 2.9], "ionisation_energy_hse06_eV": [4.68, 3.23], "electron_affinity_hse06_eV": [4.42, 2.97], "work_function_eV": [4.79, 3.29], "mean_tensile_surface_stress_averaged_over_directions_N_per_m": 1.5, "outer_atoms_move_out_from_slab_middle_A": [{"Bi": -0.06}, {"Tm": 0.04}]}, "structure": {"cell": {"a": 6.37}, "sites": [["Tm", "4a", 0, 0, 0], ["Ni", "4c", 0.25, 0.25, 0.25], ["Bi", "4b", 0.5, 0.5, 0.5]], "relaxed_in": "r²SCAN", "starting_structure": "a calculated one from the Materials Project", "slab": {"atoms": 18, "thickness_A": 22.1, "surface_cell": {"a": 4.5, "b": 4.5, "gamma": 120.0}}}, "ground_state": {"method": "r²SCAN", "program": "our DFT code", "energy_above_hull_meV_per_atom": 0, "magnetic_order_without_4f_moments": "none"}, "notes_on_the_results": {"notes": ["The slab has no gap, because its faces have states of their own or charge passes between them. Moments or a larger reconstruction could open a gap and lower the energy.", "In the slab's middle the Fermi level lies 0.1 eV under the crystal's gap. In a thick crystal, charge would pass between the face and the inside and bend the bands, so the ionisation energy and the affinity may be too low by about as much.", "HSE06 was run on a mesh that is coarse for a slab with no gap, so its band edges are less sure.", "The values leave out spin–orbit coupling, which takes the crystal's gap from 0.26 to 0.21 eV, and can move both band edges.", "The remaining notes are on the crystal's structure and ground state.", "The ground state's band edges weren't searched for again with spin–orbit coupling, so its gap with that may be too wide."]}, "run_times": {"this_property": ["The learned potential PET-OMat, first guess at the structure, which DFT may not use (3 atoms): 9 s on 4 vCPUs (AMD EPYC).", "The learned potential PET-OMat, screening and relaxations of candidate slabs, 3 runs (at most 128 atoms): from 17 s (1 face) to 68 s (8 faces) on 16 vCPUs (Intel Xeon), summing to 1.8 min.", "Our DFT code, r²SCAN relaxation in a fixed cell, 11 runs (cell with vacuum): from 15 s (12 atoms, 64 k-points, 4 steps) to 77 s (42 atoms, 36 k-points, 4 steps) on 16 vCPUs (AMD EPYC), summing to 5.9 min.", "Our DFT code, r²SCAN relaxation in a fixed cell (12 atoms, 25 k-points, cell with vacuum, 4 steps): 25 s on 4 vCPUs (AMD EPYC).", "Our DFT code, r²SCAN single point, 9 runs (cell with vacuum): from 25 s (18 atoms, 144 k-points) to 88 s (42 atoms, 81 k-points) on 16 vCPUs (AMD EPYC), summing to 6.9 min.", "Our DFT code, r²SCAN single point, 13 runs: from 12 s (3 atoms, 539 k-points) to 88 s (3 atoms, 3,132 k-points) on 4 vCPUs, summing to 10 min.", "Our DFT code, r²SCAN single point with band energies, 3 runs (cell with vacuum): from 44 s (21 atoms, 144 k-points, bands at 28 k-points) to 1.7 min (42 atoms, 81 k-points, bands at 16 k-points) on 16 vCPUs (AMD EPYC), summing to 4.1 min.", "Our DFT code, r²SCAN single point with band energies, 2 runs (3 atoms, bands at 1 k-point): 5 s (6×6×6 k-mesh) and 5 s (7×7×7 k-mesh) on 4 vCPUs (AMD EPYC).", "Our DFT code, HSE06 single point, 5 runs: from 12 s (3 atoms, 6×6×6 k-mesh) to 36 min (30 atoms, 16 k-points, cell with vacuum) on 16 vCPUs (AMD EPYC), summing to 67 min.", "Our DFT code, HSE06 single point with band energies (3 atoms, 6×6×6 k-mesh, bands at 2 k-points): 23 s on 16 vCPUs (AMD EPYC).", "Together these used 24 vCPU-hours.", "These runs were for 4 cuts of its faces together."]}}